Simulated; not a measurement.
{"formula": "KCoF3", "space_group": "Pm-3m", "property": "the electronic and static permittivities, Born charges and optical vibrations at Γ", "method": {"name": "the dielectric response, starting from the crystal as relaxed in PBE", "program": "our DFT code", "run_in": "PBE", "as_run": ["Our DFT code calculated the response to a field and the vibrations at Γ by perturbation theory in PBE, for the relaxed crystal, in its magnetic order and averaged over that order's domains."], "by_quantity": ["birefringence: PBE, of the electrons alone, at long wavelengths; in size", "refractive index: PBE, of the electrons alone, at long wavelengths"], "in_general": "Perturbation theory gives the electronic permittivity and, except in most magnets, the Born charges. Where it can't take the ground state's functional, another stands in. Harmonic vibrations give the ions' part. Against measurements, r²SCAN's electronic permittivity was typically 5% off (HSE06's 2%), at worst 31% high or 66% low, and the top frequency 3%. Across 120 crystals, r²SCAN's static permittivity was typically 4% off below 20, and 21% above. Our DFT code gives the electrons' response and force constants. A repeat uses VASP. Our own scripts take slopes where runs give only forces or Berry phases, impose symmetry and sum rules, find the modes, and apply Gonze and Lee's formulas.", "caveats": ["In our tests r²SCAN's ε∞ was 7% above measurement in GaAs, but 29% in Cu₂O, whose band edge has d states."]}, "notes": ["Our DFT code calculated the response to a field and the vibrations at Γ by perturbation theory in PBE, for the relaxed crystal, in its magnetic order and averaged over that order's domains."], "caution": "Some of these results are doubtful; see the notes after them.", "values": {"electronic_permittivity": 3.01, "static_permittivity": 9.1, "refractive_index": 1.736, "birefringence": 0, "lowest_optical_vibration_at_Γ_in_cm⁻¹": 117, "highest_vibration_at_Γ_without_the_longitudinal_shift_in_cm⁻¹": 378, "highest_vibration_at_Γ_with_the_longitudinal_shift_in_cm⁻¹": 460}, "structure": {"cell": {"a": 4.115}, "sites": [["K", "1a", 0, 0, 0], ["Co", "1b", 0.5, 0.5, 0.5], ["F", "3c", 0, 0.5, 0.5]], "relaxed_in": "PBE", "starting_structure": "a measured one from the Crystallography Open Database"}, "notes_on_the_results": {"notes": ["Electronic permittivity ε∞, with the ions held: 3.01. Well below the gap and above the vibrations, the mean gives a refractive index of 1.736. In PBE, whose gaps are usually too narrow, the least direct gap is only 0.71 eV, so the index and the figures that follow from it may be too large. In our tests r²SCAN's ε∞ was 7% above measurement in GaAs, but 29% in Cu₂O, whose band edge has d states.", "Born charges in e, as means over directions: K +1.21, Co +2.36, F −1.19 (principal values −1.97, −0.80 and −0.80).", "Static permittivity, with the ions free and the cell held: 9.13. Of the 6.12 that the ions add to the mean, 2.97 comes from the vibration at 117 cm⁻¹ (kinetic energy 75% K, 14% F and 11% Co), 2.05 from that at 207 cm⁻¹ (62% F and 38% Co) and 1.10 from that at 378 cm⁻¹ (87% F and 13% Co). The polar vibrations' mean frequency, weighted by what each adds and taken over inverse squares, is 150 cm⁻¹.", "Optical vibrations at Γ, without the longitudinal shift, in cm⁻¹: 117* (×3), 160 (×3), 207* (×3), 378* (×3). Those marked * are infrared-active. The lowest one's kinetic energy is 75% K, 14% F and 11% Co, and the highest one's 87% F and 13% Co. With the field that a long polar wave brings, the highest frequency in any direction is 460 cm⁻¹, and that vibration's kinetic energy is 77% F and 21% Co."], "on_the_method": {"caveats": ["In PBE, whose gaps are usually too narrow, the least direct gap is only 0.71 eV, so the index and the figures that follow from it may be too large."]}}, "run_times": {"this_calculation": ["Our DFT code, PBE DFPT Γ-point phonons, permittivity and Born charges with their ground state (10 atoms, 7×7×7 k-mesh, 8×8×8 k-mesh for the field's response in a reduced basis, spin-polarised): 3.6 min on 16 vCPUs (AMD EPYC)."]}}